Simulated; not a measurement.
{"formula": "LiBi4Nb3O14", "space_group": "C2/c", "property": "effective masses", "method": {"name": "r²SCAN without spin–orbit coupling or phonons, as the bare bands' conductivity masses, averaged over each edge's carriers at 300 K", "program": "The DFT code and BoltzTraP2 26.3.1"}, "notes": ["A carrier's mass is the harmonic mean over directions.", "The distance to the next band is the least at one k-point, among the states within 0.1 eV of the edge.", "Spin–orbit coupling on its heavy atoms can change the masses markedly.", "Coordinates of k are in the reciprocal axes of the conventional cell.", "The remaining notes are on the crystal's structure and ground state.", "With spin–orbit coupling a gap in r²SCAN is usually too narrow, so it needn't be nearer the real one than the gap without."], "caution": "Some of these results are doubtful; see the notes after them.", "values": {"electron_mass_mₑ": 3.5, "electron_masses_by_direction_mₑ": {"at 4° from a": 2.3, "at 4° from the normal to the ab plane": 3.5, "along b": 7.7}, "electron_density_of_states_mass_mₑ": 4.6, "effective_density_of_conduction_states_at_300_K_per_cm3": 2.4e+20, "conduction_bottom_at": "near k = (0.33, 0.04, 0.19)", "distance_to_the_next_conduction_band_eV": 0.0, "hole_mass_mₑ": 2.1, "hole_masses_by_direction_mₑ": {"at 2° from c": 1.3, "at 2° from the normal to the bc plane": 2.4, "along b": 3.8}, "hole_density_of_states_mass_mₑ": 2.9, "effective_density_of_valence_states_at_300_K_per_cm3": 1.3e+20, "valence_top_at": "near k = (0.04, 0, −0.36)", "distance_to_the_next_valence_band_eV": 0.0}, "structure": {"cell": {"a": 13.081, "b": 7.699, "c": 12.184, "beta": 101.71}, "sites": [["Li", "4e", 0, 0.0295, 0.25], ["Bi", "8f", 0.1162, 0.108, 0.0071], ["Bi", "8f", 0.1167, 0.3591, 0.4787], ["Nb", "4e", 0, 0.63, 0.25], ["Nb", "8f", 0.2481, 0.1251, 0.7598], ["O", "8f", 0.0033, 0.3554, 0.9148], ["O", "8f", 0.0174, 0.0911, 0.4105], ["O", "8f", 0.1075, 0.167, 0.7799], ["O", "8f", 0.1114, 0.4665, 0.2707], ["O", "8f", 0.2018, 0.147, 0.5874], ["O", "8f", 0.2036, 0.1463, 0.2173], ["O", "8f", 0.2091, 0.4468, 0.0885]], "relaxed_in": "r²SCAN", "starting_structure": "a measured one from the Crystallography Open Database"}, "ground_state": {"method": "r²SCAN", "program": "dft", "energy_above_hull_meV_per_atom": 0, "magnetic_order": "none"}, "notes_on_the_results": {"notes": ["The remaining notes are on the crystal's structure and ground state.", "The ground state's band edges weren't searched for again with spin–orbit coupling, so its gap with that may be too wide.", "Without spin–orbit coupling, a wide gap in r²SCAN of an oxide of Bi is typically within about 10% of the measured edge of absorption."], "on_the_method": {"known_error": "We have no test on bands as narrow as its electrons', whose masses depend strongly on the functional, and whose real carriers often hop as small polarons."}}, "run_times": {"this_property": ["r²SCAN single point with band energies, 7 runs (44 atoms, 18 k-points): from 9 s (bands at 2 k-points) to 97 s (bands at 320 k-points) on 16 vCPUs (AMD EPYC), summing to 6.4 min.", "BoltzTraP2, band interpolation and Boltzmann transport (44 atoms, 15 bands, 648 irreducible k-points): 17 s on 4 vCPUs (AMD EPYC).", "Together these used 1.7 vCPU-hours."]}}